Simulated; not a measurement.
{"formula": "Pb2LaUS6", "space_group": "R3", "property": "magnetic ordering temperature, exchange couplings and magnons", "method": {"name": "r²SCAN+rVV10 fit to collinear orders' energies, with a classical Monte Carlo", "program": "The DFT code and UppASD 6.0.2", "known_error": "Our tests had too few crystals with such spins to give its error."}, "notes": ["These values belong to the calculated collinear order, which may well not be the real one, and another order would have others.", "The couplings are from the energies of collinear orders, with the relaxed crystal held. 10 runs were made, in cells of up to 40 atoms. The k-meshes have 12 to 25 points.", "The Curie–Weiss temperature is much rougher than an ordering temperature, and can have the wrong sign where couplings compete.", "With the same couplings, quantum spins S would have mean-field and Curie–Weiss temperatures (S + 1)/S times as large as these classical ones.", "The remaining notes are on the crystal's structure and ground state.", "A partly filled 5f shell has several states in r²SCAN, and a calculation can end in one that is up to 0.1 eV per atom above the lowest, with another gap and another ranking of the magnetic orders.", "The ground state's moments on uranium are the spins alone, without the orbital moments that spin–orbit coupling brings. The real moments on uranium, and their order, may be quite different, or they may vanish.", "r²SCAN puts the filled 5f levels of uranium too high and the empty ones too low, so the real gap may be much wider than r²SCAN's.", "With spin–orbit coupling a gap in r²SCAN+rVV10 is usually too narrow, so it needn't be nearer the real one than the gap without.", "r²SCAN+rVV10 can choose the wrong magnetic order, or give one to a crystal that really has none."], "caution": "Some of these results are doubtful; see the notes after them.", "values": {"neel_temperature_K": null}, "structure": {"cell": {"a": 7.262, "c": 18.337}, "sites": [["Pb", "3a", 0, 0, 0], ["Pb", "3a", 0, 0, 0.4938], ["La", "3a", 0, 0, 0.208], ["U", "3a", 0, 0, 0.7013], ["S", "9b", 0.0003, 0.3885, 0.4411], ["S", "9b", 0.0618, 0.6871, 0.2777]], "relaxed_in": "r²SCAN+rVV10", "starting_structure": "a calculated one from the Alexandria database"}, "ground_state": {"method": "r²SCAN+rVV10", "program": "dft", "energy_above_hull_meV_per_atom": 86, "magnetic_order": "antiferromagnetic"}, "notes_on_the_results": {"notes": ["The fit is too poor for any of the figures below to be given as a value. Such a misfit comes from couplings of more than two spins, from orbitals that are filled differently in different orders, or from longer couplings than could be fitted.", "They are fitted to E = −Σ J e·e over pairs of unit vectors, so a positive J favours parallel spins. There are 2 couplings, out to 7.4 Å, which take in those of longer bonds. Of the couplings, 1 is too small to tell from none, and taken as none. The fit misses the energies by 0.22 meV per spin, where those energies span 0.82 meV per spin. The spins are U 1.0 μB, by the orders' net moments. Spin–orbit coupling is left out, and the functional describes the f moments of U badly, so what follows may be far from the truth.", "The chief couplings in meV, each with the first atom's number of such neighbours and how their spins lie: U–U −0.11 (6 at 7.26 Å, 67% opposed).", "All of one atom's couplings add up to: U +0.23 meV. In such a sum each counts as positive where it favours this order. In the model, parallel spins lie 0.46 meV per spin above this order, with the structure held.", "Cooled in UppASD, the model ends in a spiral or canted state, 0.06 meV per spin below this order. That gain is 33.3% of the cooled state's energy. In that state the U–U pairs at 7.26 Å that are parallel in this order have a mean cosine of −0.50, and the U–U pairs at 7.26 Å that are opposed in this order have a mean cosine of −0.50. The gain is under twice what the fit misses its own energies by, so it doesn't show which state is really lower.", "In a classical Monte Carlo (UppASD) the cooled state orders at 0.41 K, against 1.3 K in mean field. That state isn't the collinear order that was calculated. In one direction its order has next to no stiffness, since its layers or chains are hardly coupled or since couplings cancel, and a lone layer or chain of such spins never quite orders. So the Monte Carlo's figure is only an estimate: the temperature at which the order spreads across the finite sample that was simulated, or across one of its layers. Whether and where the real crystal orders would depend on its anisotropy and on quantum fluctuations, which are left out. The Curie–Weiss temperature is −2.7 K for these classical spins.", "The remaining notes are on the crystal's structure and ground state.", "The spins lie 7.3 Å or more apart and hardly couple, so they would be paramagnetic at all but the lowest temperatures."]}, "run_times": {"this_property": ["r²SCAN+rVV10 single point, 10 runs (spin-polarised): from 10 s (20 atoms, 25 k-points) to 60 s (40 atoms, 12 k-points) on 16 vCPUs (Intel Xeon), summing to 3.9 min.", "UppASD, classical Heisenberg Monte Carlo temperature scan with the model's ground state (2 spins and 6 couplings per cell, supercells of some thousands of spins): 64 s on 16 vCPUs (AMD EPYC).", "Together these used 80 vCPU-minutes."]}}